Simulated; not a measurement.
{"material": "amorphous SiO₂/largely crystalline HfO₂ with an oxide layer of Hg, at 3.6×10¹⁴ cations/cm²", "family": "thinner and thicker dipole layers between amorphous silica and largely crystalline hafnia", "design": {"dopant": "Hg", "codopant": null, "share": 50, "cations": 4}, "added_cations_1e14_per_cm2": {"Hg": 3.63}, "method": "Learned potentials made this structure. NEP89 quenched the two films, and PET-MAD relaxed them, and then, with every mass set to 25 u, melted the middle of the stack at 5000 K, held it at 3200 K for 4.5 ps, cooled it to 1400 K in 9 ps and then to 100 K, and relaxed it. r²SCAN at 500 eV (PAW, Γ point, dipole correction) then relaxed it for up to 12 steps, towards 0.12 eV/Å. Atoms tagged 0 stayed where the potentials put them, and those tagged 2 moved as one body. The undoped stacks' and crystalline oxides' values were calculated beforehand in the DFT code, with the same PAW files. A threshold shift is the vacuum step of a blank, which is the same stack with a layer of HfO₂, less this stack's. The blank's layer has as many cations as this one. What HSE06 adds to the blank is taken from a blank with eight. No cell was tested for whether bonds still join the silica to the hafnia.", "check_against_measurements": "At this dose the method failed its check. With La, Al and Y, mean shifts from the blank were 0.165 V off, where predicting no shift gives 0.166, though the three came out in the measured order. From the stack with no layer, which wasn't the check's zero, they were 0.05 V off. The measured values were interpolated or scaled from other doses, and the other elements and quantities are unchecked at this one. No measured shift was compared for Hg.", "limits": "There is no silicon channel, gate metal or fixed charge, and the layer was put at the interface by hand. The potentials have no explicit long-range electrostatics. PET-MAD's energies favour large dipoles more than r²SCAN's do, so it probably exaggerates differences between layers. The slab's free faces can set its gap. The melt's height is fixed by an assumed volume for each oxide, which the added thickness mostly repeats.", "note": "This is one small glass. Its step scatters from glass to glass by 0.6 to 1.2 V, depending on the layer, so only the mean of many is a prediction. A state's shares are as the DFT code divides it among the atoms, and another division would give other shares.", "zero_of_the_shifts": "The blank only adds HfO₂ to HfO₂, which should shift nothing, yet its vacuum step lies 0.21 ± 0.05 V from that of the stack with no layer, for an unknown cause. So the zero of these shifts is unsure by about that much, and those from the blank were mostly more negative than the measured ones.", "threshold_shift_of_all_cells_V": {"mean": -0.625, "standard_error": 0.087, "cells": 96, "mean_from_the_stack_with_no_layer": -0.365}, "r2SCAN": {"vacuum_step_hafnia_less_silica_eV": -1.225, "slab_gap_eV": 2.739, "highest_filled_state_shares": {"Si": 0.0, "O": 0.95, "Hf": 0.05, "Hg": 0.0}, "lowest_empty_state_shares": {"Si": 0.02, "O": 0.5, "Hf": 0.06, "Hg": 0.42}, "threshold_shift_V": -0.113, "largest_force_left_eV_per_angstrom": 0.772, "dopants": {"Hg": {"effective_coordination_number": 2.69, "oxygen_bond_angstrom": 2.104, "share_of_its_oxygens_on_Si": 0.45, "share_of_its_oxygens_on_Hf": 0.64}}, "Si_O_Si_bridges": 45, "oxygens_on_one_Si": 8, "O_O_bonds": 0}, "structure_from_the_learned_potentials": {"cell_angstrom": [10.5, 10.5, 28.0], "elements": "Si O O O O Si Si O O O Si O Si O O Si Si O Si Si O O O O O O O Si O O Si O O O O O O O Si O Si Si O O Si O Si O O O O Si O O O O Si O O O Si O O Si O O Si O O Si Si Si O O O O Hf O O Hf Hf O O O O O Hf O O O O O Hf O O O Hf O O O O O O Hf O O Hf Hf Hf O O O O O Hf O O Hf Hf Hf O O Hf O O Hf O O O O Hf Hf O O Hf O Hf O Hf Hf O Hf Hf O O Hg Hg O Hg O Hg O", "tags": "11111010010010001101010101001101001111001001101010010010000111100101101111211121121112111212112221221111212212122111111222222121212211222212222211111111", "positions_angstrom": [[8.608, 2.905, 12.694], [9.163, 8.304, 16.524], [3.666, 6.399, 10.004], [8.654, 9.032, 13.963], [8.356, 4.534, 13.034], [1.683, 9.349, 5.95], [9.109, 7.006, 9.58], [3.358, 4.165, 8.546], [4.925, 0.256, 5.708], [8.824, 8.567, 9.929], [9.61, 0.079, 6.135], [5.833, 0.377, 8.175], [3.89, 3.088, 11.239], [0.012, 7.313, 8.827], [5.95, 8.423, 5.378], [5.747, 9.278, 8.445], [8.047, 1.815, 10.068], [5.347, 0.992, 14.144], [7.364, 8.308, 6.223], [5.985, 1.197, 12.319], [2.105, 6.207, 7.794], [9.078, 0.475, 15.648], [8.967, 1.576, 5.957], [9.772, 2.201, 13.525], [4.511, 8.769, 7.499], [5.659, 8.845, 9.938], [7.072, 8.589, 7.806], [4.584, 9.181, 5.905], [8.963, 0.53, 10.368], [0.797, 9.083, 14.182], [1.116, 0.447, 8.255], [4.639, 2.126, 12.26], [8.209, 4.13, 6.647], [3.106, 8.949, 5.227], [8.706, 2.942, 11.061], [0.224, 4.651, 12.368], [6.585, 1.538, 10.726], [5.369, 3.077, 18.329], [8.014, 2.541, 6.879], [8.266, 6.064, 8.547], [8.486, 9.39, 15.55], [0.682, 6.831, 7.422], [0.907, 7.991, 6.344], [10.339, 9.238, 11.86], [4.873, 8.997, 11.335], [1.533, 2.036, 8.24], [9.883, 9.738, 10.382], [8.243, 2.182, 8.451], [1.406, 4.998, 10.027], [2.145, 10.183, 7.262], [6.48, 2.259, 6.471], [10.046, 8.546, 13.306], [10.131, 0.107, 7.692], [10.202, 5.732, 6.766], [7.297, 1.936, 13.147], [7.892, 6.78, 6.053], [8.597, 5.654, 6.997], [3.987, 2.076, 7.28], [8.492, 9.428, 5.815], [9.053, 6.158, 10.949], [1.613, 4.756, 11.62], [4.661, 4.518, 11.22], [2.398, 3.359, 11.833], [5.31, 1.259, 6.912], [0.48, 10.253, 5.256], [3.642, 2.133, 9.928], [3.064, 2.584, 8.478], [0.842, 10.23, 9.722], [4.881, 7.495, 11.953], [2.675, 5.5, 9.113], [4.092, 6.066, 11.67], [9.438, 5.616, 12.42], [4.473, 5.657, 13.451], [3.737, 0.345, 19.053], [1.999, 9.332, 20.959], [0.206, 0.15, 19.158], [6.868, 1.217, 15.457], [6.996, 3.4, 15.568], [8.997, 9.332, 20.958], [2.15, 6.707, 18.663], [0.294, 3.983, 17.548], [3.749, 9.006, 22.772], [3.781, 5.329, 19.198], [3.825, 7.736, 18.306], [9.021, 3.263, 18.544], [1.994, 1.359, 20.758], [3.657, 1.426, 15.217], [1.978, 1.325, 13.994], [2.09, 5.353, 17.148], [5.498, 4.08, 20.958], [5.086, 0.922, 16.611], [8.999, 4.084, 20.961], [5.569, 6.742, 18.623], [0.419, 3.576, 15.61], [3.748, 1.313, 22.712], [0.247, 6.565, 22.722], [3.75, 10.445, 21.241], [0.089, 1.813, 17.348], [7.248, 6.564, 22.717], [1.999, 4.084, 20.956], [0.565, 7.85, 18.156], [7.29, 0.173, 19.177], [0.304, 5.427, 19.11], [5.58, 1.115, 18.552], [0.251, 3.754, 22.771], [7.256, 7.735, 18.402], [5.498, 7.859, 22.348], [0.247, 10.447, 21.242], [7.292, 4.004, 17.571], [7.247, 3.754, 22.773], [7.097, 5.247, 19.162], [0.247, 9.007, 22.771], [8.996, 1.36, 20.761], [2.172, 3.011, 18.249], [3.793, 4.155, 17.485], [3.725, 3.287, 15.668], [2.225, 0.645, 16.471], [9.009, 1.269, 18.62], [9.087, 6.984, 18.225], [8.997, 7.86, 22.348], [8.999, 6.611, 20.764], [3.749, 6.564, 22.72], [5.497, 2.608, 22.347], [5.496, 1.359, 20.761], [0.248, 1.314, 22.714], [1.893, 1.046, 18.416], [7.246, 9.005, 22.772], [8.957, 5.348, 17.1], [5.496, 6.607, 20.764], [5.755, 10.074, 12.185], [8.998, 2.608, 22.347], [1.997, 7.861, 22.351], [7.387, 1.819, 17.397], [5.476, 5.398, 17.078], [0.248, 5.199, 21.248], [5.499, 9.33, 20.955], [3.749, 5.197, 21.246], [7.249, 1.313, 22.718], [0.299, 1.689, 15.174], [7.249, 5.196, 21.246], [1.997, 6.611, 20.767], [1.998, 2.609, 22.343], [7.249, 10.447, 21.244], [3.748, 3.755, 22.771], [2.481, 6.008, 12.18], [5.859, 4.567, 14.371], [3.065, 6.738, 14.754], [3.358, 9.501, 11.08], [1.193, 8.134, 16.075], [6.948, 9.736, 15.81], [2.391, 0.051, 12.459], [9.867, 6.916, 13.275]]}, "structure_after_r2SCAN": {"cell_angstrom": [10.5, 10.5, 28.0], "elements": "Si O O O O Si Si O O O Si O Si O O Si Si O Si Si O O O O O O O Si O O Si O O O O O O O Si O Si Si O O Si O Si O O O O Si O O O O Si O O O Si O O Si O O Si O O Si Si Si O O O O Hf O O Hf Hf O O O O O Hf O O O O O Hf O O O Hf O O O O O O Hf O O Hf Hf Hf O O O O O Hf O O Hf Hf Hf O O Hf O O Hf O O O O Hf Hf O O Hf O Hf O Hf Hf O Hf Hf O O Hg Hg O Hg O Hg O", "tags": "11111010010010001101010101001101001111001001101010010010000111100101101111211121121112111212112221221111212212122111111222222121212211222212222211111111", "positions_angstrom": [[8.63, 2.98, 12.689], [9.311, 8.457, 16.613], [3.623, 6.398, 10.045], [9.229, 9.377, 14.114], [8.326, 4.596, 12.967], [1.683, 9.349, 5.95], [9.104, 7.029, 9.562], [3.358, 4.165, 8.546], [4.925, 0.256, 5.708], [8.865, 8.582, 9.99], [9.61, 0.079, 6.135], [5.833, 0.377, 8.175], [3.886, 3.072, 11.24], [0.012, 7.313, 8.827], [5.95, 8.423, 5.378], [5.747, 9.278, 8.445], [8.111, 1.794, 10.071], [5.479, 1.02, 14.12], [7.364, 8.308, 6.223], [6.021, 1.184, 12.33], [2.105, 6.207, 7.794], [9.645, 0.607, 16.021], [8.967, 1.576, 5.957], [9.749, 2.39, 13.695], [4.511, 8.769, 7.499], [5.647, 8.84, 9.939], [7.072, 8.589, 7.806], [4.584, 9.181, 5.905], [9.049, 0.531, 10.42], [1.267, 8.592, 14.089], [1.116, 0.447, 8.255], [4.648, 2.099, 12.253], [8.209, 4.13, 6.647], [3.106, 8.949, 5.227], [8.801, 2.921, 11.074], [0.221, 4.707, 12.398], [6.654, 1.534, 10.76], [5.766, 3.414, 18.26], [8.014, 2.541, 6.879], [8.266, 6.064, 8.547], [8.857, 9.67, 15.675], [0.682, 6.831, 7.422], [0.907, 7.991, 6.344], [10.53, 9.204, 11.874], [4.935, 8.939, 11.373], [1.533, 2.036, 8.24], [9.966, 9.725, 10.42], [8.243, 2.182, 8.451], [1.382, 4.973, 9.999], [2.145, 10.183, 7.262], [6.48, 2.259, 6.471], [10.326, 8.503, 13.326], [10.131, 0.107, 7.692], [10.202, 5.732, 6.766], [7.347, 1.998, 13.143], [7.892, 6.78, 6.053], [8.597, 5.654, 6.997], [3.987, 2.076, 7.28], [8.492, 9.428, 5.815], [9.094, 6.162, 10.916], [1.581, 4.746, 11.576], [4.638, 4.5, 11.193], [2.388, 3.366, 11.863], [5.31, 1.259, 6.912], [0.48, 10.253, 5.256], [3.615, 2.124, 9.938], [3.064, 2.584, 8.478], [0.891, 10.219, 9.715], [4.985, 7.416, 11.938], [2.675, 5.5, 9.113], [4.092, 6.05, 11.686], [9.421, 5.676, 12.398], [4.387, 5.597, 13.432], [4.146, 0.685, 18.979], [2.408, 9.662, 20.858], [0.604, 0.517, 19.024], [7.033, 1.527, 15.354], [7.261, 3.708, 15.447], [9.406, 9.662, 20.856], [2.53, 7.041, 18.57], [0.617, 4.388, 17.465], [4.158, 9.336, 22.67], [4.139, 5.657, 19.067], [4.176, 8.078, 18.218], [9.357, 3.552, 18.433], [2.403, 1.689, 20.656], [3.865, 1.564, 15.215], [2.077, 1.382, 14.039], [2.442, 5.747, 16.948], [5.907, 4.41, 20.856], [5.38, 1.296, 16.561], [9.408, 4.414, 20.86], [5.9, 7.077, 18.539], [0.927, 3.969, 15.436], [4.156, 1.643, 22.61], [0.656, 6.895, 22.621], [4.158, 10.775, 21.14], [0.529, 2.3, 17.241], [7.657, 6.894, 22.616], [2.408, 4.414, 20.855], [0.878, 8.137, 18.109], [7.698, 0.498, 19.06], [0.722, 5.703, 19.02], [5.983, 1.441, 18.506], [0.66, 4.084, 22.669], [7.537, 8.118, 18.428], [5.907, 8.189, 22.246], [0.656, 10.777, 21.141], [7.652, 4.304, 17.434], [7.656, 4.084, 22.671], [7.631, 5.656, 19.005], [0.656, 9.337, 22.669], [9.405, 1.69, 20.659], [2.597, 3.388, 18.176], [4.205, 4.446, 17.417], [3.964, 3.466, 15.61], [2.583, 0.794, 16.526], [9.397, 1.558, 18.453], [9.28, 7.179, 18.305], [9.406, 8.19, 22.247], [9.408, 6.941, 20.662], [4.158, 6.894, 22.618], [5.906, 2.938, 22.246], [5.904, 1.689, 20.66], [0.656, 1.644, 22.612], [2.308, 1.426, 18.411], [7.655, 9.335, 22.67], [9.374, 5.61, 16.997], [5.905, 6.937, 20.662], [5.807, 10.053, 12.195], [9.407, 2.938, 22.245], [2.406, 8.191, 22.25], [7.727, 2.137, 17.255], [5.876, 5.694, 17.001], [0.657, 5.529, 21.147], [5.908, 9.66, 20.854], [4.158, 5.527, 21.145], [7.658, 1.642, 22.617], [0.527, 1.998, 15.167], [7.658, 5.526, 21.144], [2.406, 6.941, 20.665], [2.407, 2.938, 22.242], [7.658, 10.776, 21.143], [4.157, 4.085, 22.67], [2.438, 5.996, 12.178], [5.992, 4.804, 14.298], [2.485, 5.215, 14.556], [3.392, 9.399, 11.21], [1.202, 8.528, 16.114], [7.325, 10.099, 15.714], [2.543, 0.063, 12.545], [9.741, 6.976, 13.292]]}, "run_times": ["melt and quench of 2 cells with the learned potential PET-MAD, 64 runs (152 atoms): 1,968 to 5,319 s each on 4 vCPUs (AMD EPYC, Intel Xeon).", "r²SCAN relaxation, 122 runs (152 atoms): 125 to 1,780 s each on 16 vCPUs (AMD EPYC, Intel Xeon).", "HSE06 single point, 4 runs (152 atoms): 335 to 426 s each on 16 vCPUs (AMD EPYC)."]}